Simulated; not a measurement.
{"formula": "SrCaMg2Bi4", "space_group": "I4mm", "property": "optical response and colour of a metal", "method": {"name": "r²SCAN+rVV10", "program": "dft", "known_error": "In our tests on 21 metals, its reflectance near 633 nm missed the measured one by 4 percentage points in the median, but by 19 to 28 in copper, TiN and AuAl₂, and in an earlier test by 38 in VN."}, "notes": ["The spectrum is that of independent particles, without local fields or spin–orbit coupling. The free electrons' damping isn't calculated, but taken as 0.1 eV. The transitions between bands are smeared by 0.1 eV, and their lifetimes, which would smooth peaks and dips, are left out.", "A reflectance is a flat surface's at normal incidence, and the colour is that of its mirror reflection in daylight. They and ε are means over polarisations. The film is free-standing and has that mean ε, and the sunlight is AM1.5G. The sphere is far smaller than the wavelength, and a value for a range is a mean over photon energy. The dip is the lowest clear local minimum from 390 to 750 nm, and its place is only rough.", "The lowest plasmon is taken as the first energy at which ε₁ rises through zero with an ε₂ under 2, or under 5 if that zero is sharp. The strongest peak of energy loss can lie far higher."], "values": {"unscreened_plasma_energy_of_free_electrons_eV": 4.23, "least_unscreened_plasma_energy_over_polarisations_eV": 0.39, "polarisation_of_plasmon_and_onset": "across c", "lowest_plasmon_eV": 1.69, "interband_onset_eV": null, "width_of_clear_window_above_plasmon_eV": 0.0, "reflectance_percent": {"450 nm": 47, "550 nm": 35, "633 nm": 27, "650 nm": 26}, "permittivity_at_633_nm": {"ε1": 9.4, "ε2": 4.4}, "dip_in_reflectance": {"wavelength_nm": 700, "reflectance_percent": 24}, "interband_ε2": {"0.5 eV": 7.4, "0.75 eV": 6.3, "1 eV": 4.0, "1.25 eV": 2.5, "1.5 eV": 2.4, "2 eV": 4.3, "3 eV": 19, "5 eV": 7.6}, "colour_CIELAB": {"L*": 65, "a*": -4, "b*": -14, "C*": 14}, "sunlight_absorbed_by_an_opaque_piece_percent": 51, "daylight_through_a_10_nm_film_percent": 44, "width_of_hyperbolic_range_eV": 1.25, "absorption_of_a_small_sphere_in_water_um2_per_um3": {"400 to 700 nm": 8.3, "700 to 1350 nm": 13}, "mean_interband_ε2_from_800_to_2500_nm": 4.2}, "structure": {"cell": {"a": 4.561, "c": 23.419}, "sites": [["Sr", "2a", 0, 0, 0], ["Ca", "2a", 0, 0, 0.2209], ["Mg", "4b", 0, 0.5, 0.3581], ["Bi", "2a", 0, 0, 0.4385], ["Bi", "2a", 0, 0, 0.7771], ["Bi", "4b", 0, 0.5, 0.1144]], "relaxed_in": "r²SCAN+rVV10", "starting_structure": "a calculated one from the Open Quantum Materials Database"}, "ground_state": {"method": "r²SCAN+rVV10", "program": "dft", "energy_above_hull_meV_per_atom": 27, "magnetic_order": "none"}, "notes_on_the_results": {"notes": ["The free electrons' plasma energy is 4.23 eV (5.2 across c and 0.4 along c). The plasmon is given for light polarised across c, where the crystal conducts best. With the transitions between bands, the lowest plasmon lies at 1.69 eV, where that polarisation's ε₁ rises through zero and ε₂, with the free electrons' part, is 2.8. With such a loss a zero counts only if its width is under a fifth of its energy, and this one's width is 0.26 eV, which depends on the assumed damping. By axis, the lowest plasmons are: 1.69 eV across c and none under 8 eV (a zero at 3.94 eV is too damped) along c.", "Up to 8 eV, the mean ε₂ of the transitions between bands has a local peak of 21 at 3.1 eV. For light polarised across c, the ε₂ of the transitions between bands is already over 1 at 0.3 eV, the lowest energy that is looked at, so no onset is given. It is over 1 at the plasmon, so no clear window, in which it would stay under 1, opens there.", "At 633 nm, by axis, ε is 4.8 + 3.5i across c and 19 + 6.2i along c. Depending on the polarisation, it reflects 20% across c and 41% along c, a contrast of 21 points.", "Between 0.5 and 5 eV, a small sphere of it in water absorbs with its most prominent peak at 1.55 eV, where its cross-section for each volume is 35 μm² per μm³ and ε is −3.2 + 3.1i for the polarisation that absorbs most. By 5 eV that cross-section has risen further, to 72. The sphere's plasmon needs ε₁ near −3.5 and a small ε₂.", "From 0.3 eV, the lowest energy that is looked at, to 1.55 eV the crystal is hyperbolic: ε₁ is negative for one polarisation and positive for another, and in both larger in size than ε₂. The loss matters least at 0.60 eV, where ε is −79 + 18i across c and 14 + 0.72i along c. Its upper end is set by the negative ε₁, and just beyond it ε is −2.9 + 3.1i across c."]}, "run_times": {"this_property": ["r²SCAN+rVV10 single point with independent-particle optics (8 atoms, 256 k-points, 128-point k-mesh for the optics, 127 bands, k·p interpolation between the k-points): 3.3 min on 4 vCPUs (Intel Xeon)."]}}